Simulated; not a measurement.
{"formula": "Gd3InS6", "space_group": "Pnnm", "property": "band gap", "method": {"name": "HSE06, without phonons or spin–orbit coupling", "program": "dft", "known_error": "In our tests on 150 semiconductors to which it gave 1 to 4 eV, HSE06 missed the measured gap by 0.3 eV on average, and was up to about 1 eV too narrow in ionic ones."}, "notes": ["HSE06 with spin–orbit coupling isn't set up here for magnets.", "Spin–orbit coupling, which is left out, may change this gap.", "The remaining notes are on the crystal's structure and ground state.", "r²SCAN can choose the wrong magnetic order, or give one to a crystal that really has none."], "structure": {"cell": {"a": 13.612, "b": 16.549, "c": 3.884}, "sites": [["Gd", "4g", 0.2481, 0.1067, 0], ["Gd", "4g", 0.311, 0.8541, 0], ["Gd", "4g", 0.4602, 0.2763, 0], ["In", "2a", 0, 0, 0], ["In", "2c", 0, 0.5, 0], ["S", "4g", 0.1114, 0.2536, 0], ["S", "4g", 0.1122, 0.8837, 0], ["S", "4g", 0.1822, 0.7129, 0], ["S", "4g", 0.1909, 0.4797, 0], ["S", "4g", 0.4048, 0.585, 0], ["S", "4g", 0.4799, 0.1041, 0]], "relaxed_in": "r²SCAN", "starting_structure": "a calculated one from the Materials Project"}, "values": {"band_gap_eV": 1.83, "gap_type": "direct", "valence_top_at": "Γ", "conduction_bottom_at": "Γ", "least_direct_gap_eV": 1.83, "band_gap_with_spin_orbit_eV": null}, "ground_state": {"method": "r²SCAN", "program": "dft", "energy_above_hull_meV_per_atom": 0, "band_gap_eV": 1.38, "magnetic_order": "antiferromagnetic"}, "notes_on_the_results": {"notes": ["The remaining notes are on the crystal's structure and ground state.", "The crystal's relaxation began in space group P2_12_12 with 40 atoms in the primitive cell, and ended within 0.03 Å of the higher symmetry of space group Pnnm."]}, "run_times": {"this_property": ["HSE06 single point with band energies (40 atoms, 10 k-points, bands at 7 k-points, spin-polarised): 4.4 min on 32 vCPUs (AMD EPYC).", "PBEsol+U single point (40 atoms, 4 k-points, spin-polarised): 22 s on 4 vCPUs (AMD EPYC).", "HSE06 single point (40 atoms, 10 k-points, spin-polarised): 8.3 min on 32 vCPUs (AMD EPYC).", "Together these used 6.8 vCPU-hours."]}}